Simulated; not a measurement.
{"property": "binding of a point defect to a dislocation", "host": "Si", "host_structure": "diamond-cubic", "dislocation": "perfect 60° dislocation", "burgers_vector": "1/2⟨110⟩, 3.85 Å long", "line": "⟨110⟩", "glide_plane": "{111}", "form": "glide set, with a 5/7 ring and its core atoms paired along the line (rings as seen along the line)", "defect": "S in place of Si", "series": ["Substitutes for Si, and its vacancy, at the perfect 60° dislocation (glide set) in Si, by defect", "S in place of Si at the dislocations of Si, by dislocation", "Substitutional S at the perfect 60° dislocation (glide set) in diamond-cubic elements, by host"], "definition": "The defect's energy in the perfect crystal less that at its best place found at the core, each over the same cell without it, so that a positive value means attraction. The defect is defined by the atoms added and removed, and may take any shape. The main value has the Fermi level at the middle of each method's own gap, and on each side the charge that HSE06 makes stable there, among those found. The cores' own bands keep their filling.", "cell": "A periodic cell of 576 atoms, 15.4 Å long along the line, has two straight dislocations of opposite sign. Each lies 18 Å from the nearest other, and the cell was strained to cancel its mean stress, except along the line. They were begun undissociated, and the cell is too small for widely split partials. One dislocation takes the defect.", "method": "Plane-wave PAW DFT in our DFT code, at 0 K, with no vibrations or spin–orbit coupling. Every run has a cutoff of 330 eV (the middle of its fade, and below the program's default for many elements) and Gaussian smearing of 0.01 eV. r²SCAN relaxed the structures, at its own lattice. The values in HSE06 and a dielectric-dependent r²SCAN hybrid (8.5% exact exchange, which is 1/ε∞ in r²SCAN) are single points on those. Each supercell's energy follows our DFT code's search for lower electronic states, magnetic ones included. The reference is a perfect supercell of 576 atoms with the same length along the line. Forces are under 0.02 eV/Å, at the k-point (¼, ¼, ¼). Charged cells have Kumagai and Oba's correction, with r²SCAN's static permittivity (a mean of 11.7), and the two cells are aligned by the potential at the atoms farthest from the cores. A charge counts only where our own test finds its carriers bound to the defect, and not spread through the cell or along a core. A carrier that only a hybrid's own relaxation would trap is missed.", "search": "At the core the learned potential PET-MAD made 79 relaxations, from unlike sites and from random leaps. At each charge of the main search another learned potential relaxed 59 starts. DFT relaxed 14 structures: the lowest of those and some sites picked for their strain or bonding, and at other charges its own lowest. The perfect crystal was searched likewise, with 7 in DFT.", "known_errors": "This kind of calculation missed its small check against measurements. In Si, r²SCAN binds neutral O 44% and neutral B 90% more strongly than measured, and neutral Au 53% more weakly, though measurements average over sites. A weaker check of sites, mostly against images of nitride alloys, passed with 9 of 10: in eight cases in GaN, AlN and diamond (four from one experiment) r²SCAN puts the solute on the observed side of the core, as its size alone would, and in GaN it picks the dislocation that gathers more Al, but not the one that gathers more Mg. Binding energies in other hosts, and the charge levels, are unchecked. In 15 repeats, a cell with 1.8 times the atoms changed r²SCAN's binding by 0.025 eV (3%) on average, and by up to 0.08 eV (20%) for a charged dopant in GaAs. In 5, a longer line changed it by 0.016 eV (1%) on average. In 29 random cases, two searches from different seeds, one twice as wide and neither with exchanges of atoms, gave main values within 0.05 eV in 25. For a vacancy and an interstitial in SiC they differed by 0.6 and 0.7 eV (19 and 66%). In 6 cases the energy at some charge differed by over 0.1 eV, so the other charges and the levels are less sure. On 67 bindings in 14 semiconductors, r²SCAN in VASP differed by 0.024 eV (2%) on average, and at most by 0.18 eV (43%), for Cu in InP. That leaves out five in which VASP ended in another spin state, and those in which it gave no value. In 58 tests of r²SCAN, PBEsol and RPBE on small cells, these settings gave forces within 0.5% of those at 600 eV with the default cores.", "doubts": ["Some of these results are doubtful; see the notes after them."], "charge": {"at_the_core": 0, "in_the_perfect_crystal": 1}, "binding_energy_eV": {"r²SCAN": 1.76, "HSE06": 1.74, "dielectric-dependent r²SCAN hybrid": 1.81}, "agreement": "All find attraction. They span 0.07 eV, or 4% of their mean size.", "by_charge": {"+2": {"r²SCAN at the core": "leaves holes in a band", "r²SCAN in the perfect crystal": "4 Si at 2.43 Å, 0.0 μB"}, "+1": {"r²SCAN at the core": "3 Si at 2.23–2.35 Å, 1.0 μB", "r²SCAN in the perfect crystal": "4 Si at 2.44–2.47 Å, 1.0 μB", "binding_eV": {"r²SCAN": 1.38, "HSE06": 1.39}}, "0": {"r²SCAN at the core": "3 Si at 2.18–2.62 Å, 0.0 μB", "r²SCAN in the perfect crystal": "4 Si at 2.46–2.48 Å, 0.0 μB", "binding_eV": {"r²SCAN": 1.95, "HSE06": 2.09}}, "−2": {"r²SCAN at the core": "not calculated", "r²SCAN in the perfect crystal": "leaves electrons in a band"}}, "charge_levels": {"about": "Transitions between the charges that count, in eV above the perfect crystal's valence edge, so with no shallow, hydrogen-like ones. HSE06 has only the charges that r²SCAN makes stable in or near its gap, at the core or in the crystal. The core's are given only within the window in which the clean core stays neutral, as judged by the clean array's bands and by opening a bond to trap two carriers.", "r²SCAN": {"crystal's_gap": 0.77, "in_the_perfect_crystal": {"+2/+1": 0.23, "+1/0": 0.58}, "window": [0.21, 0.34], "at_the_core": "none found", "binding_eV_with_the_Fermi_level_at_the_window's_ends": [1.56, 1.71]}, "HSE06": {"crystal's_gap": 1.15, "in_the_perfect_crystal": {"+2/+1": 0.55, "+1/0": 0.92}, "window": [0.23, 0.73], "at_the_core": "none found", "binding_eV_with_the_Fermi_level_at_the_window's_ends": [1.08, 1.9]}}, "by_place": {"about": "r²SCAN's binding at each unlike place that it relaxed, with the charge 0 there and in the perfect crystal. It leaves out 1 where the defect didn't hold that charge or the other dislocation changed, which may be lower.", "columns": ["x from the core's middle (Å)", "y", "the clean site's volume (% over the crystal's)", "nearest atoms", "binding (eV)"], "rows": [[-0.7, 0.5, 2.6, "3 Si at 2.18–2.62 Å", 1.95], [-0.2, -0.3, 2.6, "3 Si at 2.17–2.63 Å", 1.91], [-0.9, 2.7, -0.3, "3 Si at 2.14–2.66 Å", 1.76], [-0.5, 0.5, 1.1, "3 Si at 2.23–2.34 Å", 1.62], [-0.9, -3.8, 15.1, "3 Si at 2.30–2.45 Å", 0.65], [-9.8, 8.7, 0.2, "4 Si at 2.42–2.48 Å", 0.31, "between the dislocations"]]}, "structures_in_r²SCAN": {"about": "Of the main states. Atoms are given in Å from the guest, with z along the line, and at the core y normal to {111}. The crystal's nearest neighbours are 2.36 Å apart. A Löwdin charge depends on its basis, and suits only a comparison of the two places.", "clean_core": {"period_ang": 7.7, "in_7.70_ang_of_line": {"rings_of_3_4_5_or_7_atoms": {"5": 5, "7": 6}, "atoms_without_their_four_usual_neighbours": {}}, "shortest_and_longest_bonds_ang": {"Si–Si": [2.28, 2.54]}, "least_and_greatest_bond_angle_deg": [91, 138]}, "at_the_core": {"ang_from_the_core's_middle": 0.9, "side": "the extra half-plane's (compressed)", "clean_site's_Voronoi_volume_percent_over_the_crystal's": 2.6, "clean_site's_neighbours": {"Si": 4}, "electron's_potential_energy_at_the_clean_site_over_the_far_atoms'_eV": 0.08, "nearest_atoms": "3 Si at 2.18–2.62 Å", "ang_off_its_site": 1.37, "host_atoms_that_moved_over_0.3_bonds": 0, "Lowdin_charge_e": -0.19, "moment_added_to_the_cell_muB": 0.0, "atoms": ["S 0.00 0.00 0.00", "Si -0.29 2.16 0.04", "Si -1.80 -1.14 0.50", "Si 2.07 -0.27 1.59", "Si 2.96 -1.16 -0.57", "Si -2.96 -0.43 -1.47", "Si 1.88 2.84 -0.27", "Si 2.22 -0.24 -2.67", "Si -1.36 2.91 -1.85", "Si 0.44 -0.18 3.68", "Si -1.10 -3.46 0.80", "Si -1.30 2.85 2.03", "Si 2.77 1.98 1.66", "Si -2.89 -0.42 2.45", "Si 0.13 0.00 -3.88", "Si -1.75 -1.21 -3.32", "Si 2.83 1.99 -2.27", "Si -3.40 1.90 -1.68"]}, "in_the_perfect_crystal": {"nearest_atoms": "4 Si at 2.44–2.47 Å", "ang_off_its_site": 0.01, "host_atoms_that_moved_over_0.3_bonds": 0, "Lowdin_charge_e": -0.08, "moment_added_to_the_cell_muB": 1.0, "guest's_Hirshfeld_moment_muB": 0.06, "charge_correction_eV": 0.07, "atoms": ["S 0.00 0.00 0.00", "Si 0.00 2.44 0.00", "Si -2.31 -0.82 0.00", "Si 1.16 -0.82 -2.01", "Si 1.16 -0.82 2.01", "Si -1.12 3.13 -1.94", "Si 2.25 3.13 0.00", "Si -1.12 3.13 1.95", "Si -2.20 -3.16 0.00", "Si -3.33 0.01 -1.94", "Si -3.33 0.01 1.95", "Si 1.11 -3.16 -1.91", "Si 3.35 0.01 -1.91", "Si -0.02 0.01 -3.86", "Si 1.11 -3.16 1.91", "Si -0.01 0.01 3.86", "Si 3.35 0.01 1.91"]}}, "notes_on_the_results": {"doubts": ["In r²SCAN the clean cell would itself take up charge at that Fermi level, so the neutral line isn't the true reference there."]}, "run_times": ["r²SCAN relaxation of the host alone in the dipole's cell, with a search for lower electronic states, in our DFT code (576 atoms): 521 s on 32 vCPUs (Intel Xeon).", "a search of a defect's sites and shapes, with the learned potential PET-MAD, 2 runs (576 atoms): 152 to 333 s each on 16 vCPUs (AMD EPYC).", "r²SCAN relaxation of the defect in the dipole's cell, with a search for lower electronic states, in our DFT code, 14 runs (576 atoms): 27 to 148 s each on one H100.", "relaxations with a learned potential, and not DFT, 8 runs (576 atoms): 3 to 20 s each on one shared H100.", "r²SCAN relaxation of the host after the guest has left, in the dipole's cell, with a search for lower electronic states, in our DFT code, 3 runs (576 atoms): 27 to 31 s each on one H100.", "HSE06 single point of the defect in the dipole's cell, with a search for lower electronic states, in our DFT code, 2 runs (576 atoms): 47 to 53 s each on one H100.", "HSE06 single point of the host alone in the dipole's cell, with a search for lower electronic states, in our DFT code (576 atoms): 46 s on one H200.", "r²SCAN relaxation of carriers that the clean core traps, in the dipole's cell, with a search for lower electronic states, in our DFT code, 2 runs (576 atoms): 480 to 506 s each on 32 vCPUs (AMD EPYC).", "dielectric-dependent r²SCAN hybrid single point of the defect in the dipole's cell, with a search for lower electronic states, in our DFT code (576 atoms): 61 s on one H100.", "dielectric-dependent r²SCAN hybrid single point of the host alone in the dipole's cell, with a search for lower electronic states, in our DFT code (576 atoms): 60 s on one H200.", "r²SCAN relaxation of the host alone in the perfect supercell, with a search for lower electronic states, in our DFT code (576 atoms): 321 s on 32 vCPUs (AMD EPYC).", "r²SCAN relaxation of the defect in the perfect supercell, with a search for lower electronic states, in our DFT code, 7 runs (576 atoms): 27 to 70 s each on one H100.", "HSE06 single point of the defect in the perfect supercell, with a search for lower electronic states, in our DFT code, 3 runs (576 atoms): 45 to 50 s each on one H100.", "HSE06 single point of the host alone in the perfect supercell, with a search for lower electronic states, in our DFT code (576 atoms): 47 s on one H100.", "dielectric-dependent r²SCAN hybrid single point of the defect in the perfect supercell, with a search for lower electronic states, in our DFT code (576 atoms): 61 s on one H100.", "dielectric-dependent r²SCAN hybrid single point of the host alone in the perfect supercell, with a search for lower electronic states, in our DFT code (576 atoms): 56 s on one H200."]}